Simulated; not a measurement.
{"material": "amorphous Si₃N₄", "defect": "Sb in place of Si", "method": "These results are calculated by density functional theory, in the hybrid HSE06 unless a key names another functional. The film is modelled by 6 periodic cells, with no surface, which were chosen from 32 for a low energy, a wide gap and few dangling bonds. First learned NEP potentials quenched them from the melt at about 20 K/ps and a chosen density, with springs against gas molecules, and the learned PET-MAD-S 1.6 annealed those. r²SCAN then aged each by keeping whichever of over 100 local disturbances lowered it, and r²SCAN+rVV10 relaxed it to zero stress. Plain r²SCAN then relaxed its atoms once more. Each site is a random Si atom of a cell. The film only relaxes about the defect, and isn't melted or annealed with it, so an impurity that was there during growth may be bonded otherwise. Our plane-wave PAW DFT code relaxed each charge at fixed volume and spin, first in r²SCAN (500 eV) from distorted starts and from the neighbouring charges' structures, and then in HSE06 (450 eV) from the best of those, at Γ. Spin–orbit coupling and zero-point motion are left out. Charged cells have Kumagai and Oba's correction, and vertical levels that of Gake et al., both in our own code, with the film's dielectric constants from perturbation theory in r²SCAN, at Γ in one to three of its cells.", "known_error": "In our tests, mostly on vacancies, H and main-group guests in oxides and nitrides, a site's thermodynamic level in HSE06 moved by 0.05 eV in VASP at the same structures (root mean square), by 0.2 in a cell four times as large, and by 0.2 with 60% more starts, which moved a mean of six sites by 0.1. Most hardly moved, and a few by 1 eV or more. Those starts moved HSE06's vertical levels by 0.4 eV, and formation energies in both HSE06 and r²SCAN by 0.2, apart from two sites in Si₃N₄. Where we compared them, HSE06's gaps of such cells lay from about 1.5 eV under measured ones (SiO₂ and AlN) to about 1 over (Nb₂O₅), so whether a level near an edge is in a real film's gap isn't settled.", "check_against_measurements": "We found no measured level of an identified defect in an amorphous nitride. In HSE06, eleven vertical levels in amorphous oxides were 0.9 eV from measured absorption, photoemission and detrapping energies (root mean square), which misses our bar of 0.6, though an absorption also has the attraction that these leave out. The error in a change was 1.2 eV, against 2.1 for predicting none. HSE06's thermodynamic levels in two silicate glasses failed against redox potentials in melts: under 80% of pairs were in order, and changes were worse than predicting none. A melt compensates each charge and these cells don't, and the errors follow the defect's charge, by about 1 eV for each unit.", "definitions": "A level is the Fermi level at which two relaxed charges are equal in energy, whatever barrier lies between them. A vertical level keeps the atoms of its first charge, and has no attraction between electron and hole. Each method's edges are its own highest filled and lowest empty levels of the same cell with nothing added. They can be tail states, and they and the film's own traps can lie on the miscoordinated atoms that a fast quench leaves. U is the level at which a charge gains an electron less that at which it loses one. It is given only at sites where every carrier is on or beside the defect, and the spin on the Sb changes in both steps with no bond between anions made or broken, so its mean needn't be the difference of the mean levels. A carrier counts as spread if under about half of it lies in a sphere of 15 atoms' volume. So small a cell can't hold a shallow, hydrogen-like state. A state with no unpaired electron is spin-restricted. Each method has its own state of each charge, which is the lowest that it found, except that one with a spread carrier has to be 0.7 eV lower to count, and one with a carrier trapped elsewhere 0.5 eV. Charges that weren't tried can be lower, as the film itself can trap further carriers. A bond is any contact within 0.45 Å of the covalent radii's sum that no third atom bridges at over 80°. Formation energies have the Fermi level at the method's own valence edge, and exchange atoms with rhombohedral Sb and Si. They leave out what the glass itself gained, where undoing the defect shows a gain. If the Sb held all the change, its formal valence would be the charge plus 4. An atom's spin or share is that in its Voronoi cell.", "charges_tried": ["+1", "0", "−1"], "site": "2 of 6", "place_angstrom": [2.77, 6.66, 9.3], "bonds_of_the_Si_that_was_there_in_r2scan": "N at 1.74, N at 1.74, N at 1.75, N at 1.76 Å", "the_host_cells_atoms_by_number_of_bonds_in_r2scan": {"N": {"2": 1, "3": 60, "4": 3}, "Si": {"4": 46, "5": 2}}, "structure_before_relaxing_made_from_the_r2scan_host": {"lattice_angstrom": [[10.619, -0.158, -0.106], [-0.158, 10.69, -0.141], [-0.106, -0.141, 10.479]], "positions_angstrom": {"N1": [0.55, 4.46, 7.62], "N2": [4.6, 6.64, 1.6], "N3": [0.06, 0.04, 9.48], "N4": [8.17, 7.61, 5.54], "N5": [5.01, 1.41, 7.91], "N6": [9.99, 6.92, 7.73], "N7": [3.79, 0.19, 2.84], "N8": [1.54, 6.43, 2.78], "N9": [5.34, 2.45, 2.53], "N10": [9.63, 4.79, 9.61], "N11": [8.57, 9.39, 0.23], "N12": [2.85, 2.61, 3.83], "N13": [8.96, 4.4, 1.33], "N14": [6.06, 8.9, 1.23], "N15": [9.39, 5.34, 3.94], "N16": [0.97, 1.73, 7.36], "N17": [8.9, 1.53, 7.37], "N18": [7.3, 2.91, 9.3], "N19": [1.65, 4.62, 5.12], "N20": [2.07, 8.1, 8.61], "N21": [0.48, 9.07, 1.73], "N22": [0.34, 3.34, 2.8], "N23": [2.88, 5.61, 7.9], "N24": [4.03, 3.67, 6.18], "N25": [1.42, 6.94, 6.08], "N26": [4.28, 9.87, 5.14], "N27": [3.47, 9.45, 0.34], "N28": [5.15, 1.53, 4.97], "N29": [1.36, 10.52, 4.1], "N30": [-0.05, 8.21, 4.43], "N31": [8.09, 2.64, 3.16], "N32": [10.11, 2.69, 4.92], "N33": [9.4, 1.93, 0.3], "N34": [3.03, 3.09, 8.62], "N35": [6.72, 2.96, 6.47], "N36": [8.3, 8.12, 2.8], "N37": [1.63, 1.11, 1.49], "N38": [6.93, 7.29, 7.66], "N39": [3.98, 5.3, 3.74], "N40": [2.85, 8.22, 4.15], "N41": [4.43, 7.19, 9.51], "N42": [4.89, 9.41, 8.45], "N43": [5.58, 4.73, 8.1], "N44": [5.77, 7.71, 4.06], "N45": [2.2, 6.57, 0.4], "N46": [4.1, 1.62, 0.25], "N47": [9.72, 0.06, 5.54], "N48": [6.36, 5.55, 5.37], "N49": [7.35, 0.08, 9.34], "N50": [6.81, -0.2, 6.52], "N51": [6.74, 5.3, 2.7], "N52": [0.83, 9.57, 6.78], "N53": [9.88, 0.44, 2.74], "N54": [7.0, 0.95, 1.13], "N55": [2.98, 3.95, 1.55], "N56": [4.83, 7.48, 6.45], "N57": [7.17, 5.92, -0.07], "N58": [9.87, 6.99, 0.83], "N59": [8.34, 4.55, 7.32], "N60": [5.41, 4.22, 0.36], "N61": [8.78, 9.35, 7.65], "N62": [2.68, 0.18, 8.81], "N63": [6.59, 10.54, 3.47], "N64": [0.72, 2.88, 10.04], "Si65": [0.19, 9.79, 5.16], "Si66": [4.62, 8.1, 0.63], "Si67": [0.58, 10.62, 2.52], "Si68": [3.36, 0.32, 1.18], "Si69": [1.91, 2.86, 2.38], "Si70": [5.16, 2.37, 6.41], "Si71": [6.01, 0.01, 8.06], "Si72": [3.22, 4.07, 4.69], "Si73": [8.54, 7.73, 7.23], "Si74": [5.89, 0.03, 5.09], "Si75": [6.84, 1.52, 2.72], "Si76": [4.31, 8.19, 5.04], "Si77": [7.69, 1.59, 10.31], "Si78": [8.51, -0.06, 6.72], "Si79": [5.98, 5.63, 1.19], "Si80": [5.6, 5.83, 3.87], "Si81": [3.21, 9.35, 9.07], "Si82": [0.13, 4.29, 4.31], "Si83": [1.45, 7.29, 4.33], "Si84": [6.7, 8.83, 2.92], "Si85": [3.69, 1.57, 9.02], "Si86": [9.71, 1.98, 3.33], "Si87": [8.93, 9.93, 9.21], "Si88": [9.95, 3.58, 0.15], "Si89": [8.23, 4.39, 2.87], "Si90": [1.65, 5.39, 6.66], "Si91": [4.47, 3.08, 1.15], "Si92": [3.94, 4.32, 7.79], "Si93": [1.3, 3.11, 8.44], "Si94": [10.22, 1.64, 6.21], "Si95": [6.99, 10.07, 0.37], "Si96": [4.25, 1.71, 3.57], "Si97": [9.39, 8.5, 1.46], "Si98": [3.05, 5.73, 2.02], "Si99": [9.09, 7.19, 4.14], "Si100": [6.51, 7.19, 5.89], "Si101": [0.37, 1.46, 0.15], "Si102": [1.14, 0.17, 8.07], "Si103": [8.85, 5.76, 0.32], "Si104": [7.93, 2.86, 7.65], "Si105": [0.94, 7.31, 1.36], "Si106": [5.31, 7.75, 8.09], "Si107": [6.71, 4.64, 6.7], "Si108": [2.96, 9.94, 4.0], "Si109": [6.38, 4.36, 9.57], "Si110": [0.9, 7.96, 7.35], "Si111": [9.78, 5.19, 8.0], "Sb112": [2.77, 6.66, 9.3]}}, "gap_in_hse06_ev": 4.48, "gap_in_r2scan_ev": 3.59, "levels": [{"charges": "+1/0", "above_valence_edge_in_hse06_ev": 1.47, "below_conduction_edge_in_hse06_ev": 3.01, "above_valence_edge_in_r2scan_ev": 0.76}, {"charges": "0/−1", "above_valence_edge_in_hse06_ev": 1.59, "below_conduction_edge_in_hse06_ev": 2.89, "above_valence_edge_in_r2scan_ev": 1.02}], "vertical_levels": [{"from_charge": "+1", "to_charge": "0", "above_valence_edge_in_hse06_ev": 2.91, "below_conduction_edge_in_hse06_ev": 1.57}, {"from_charge": "0", "to_charge": "+1", "above_valence_edge_in_hse06_ev": 0.33, "below_conduction_edge_in_hse06_ev": 4.15}, {"from_charge": "0", "to_charge": "−1", "above_valence_edge_in_hse06_ev": 2.83, "below_conduction_edge_in_hse06_ev": 1.65}, {"from_charge": "−1", "to_charge": "0", "above_valence_edge_in_hse06_ev": 0.5, "below_conduction_edge_in_hse06_ev": 3.97}], "u_by_charge_in_hse06_ev": {"0": 0.12}, "states_in_hse06": [{"charge": "+1", "unpaired_electrons": 0, "lowest_of_the_charges_tried_at_fermi_levels": "below 1.47 eV", "formation_energy_in_r2scan_ev": 4.1, "correction_included_in_hse06_ev": 0.4, "bonds_of_the_added_Sb": "N at 1.93, N at 1.96, N at 1.97, N at 1.97 Å", "unpaired_electrons_tried_in_either_method": [0], "starts": {"HSE06": 1, "r²SCAN": 13}, "largest_force_ev_per_angstrom": 0.006, "relaxed_positions_of_atoms_that_moved_over_0.15_angstrom": {"N23": [3.0, 5.58, 7.62], "N45": [2.09, 6.47, 0.63], "Si105": [0.84, 7.3, 1.52], "Sb112": [2.73, 6.49, 9.34]}}, {"charge": "0", "unpaired_electrons": 1, "carriers": "on or beside the defect", "lowest_of_the_charges_tried_at_fermi_levels": "above 1.47 eV and below 1.59 eV", "formation_energy_in_r2scan_ev": 4.86, "bonds_of_the_added_Sb": "N at 2.02, N at 2.04, N at 2.04, N at 2.12 Å", "atoms_with_most_spin": [{"atom": "Sb112", "spin": 0.33}, {"atom": "N23", "spin": 0.26, "from_the_added_atom_angstrom": 2.1, "bonds": "Si at 1.66, Si at 1.69, Sb at 2.12 Å"}, {"atom": "N45", "spin": 0.23, "from_the_added_atom_angstrom": 2.0, "bonds": "Si at 1.70, Si at 1.86, Sb at 2.02 Å"}], "unpaired_electrons_tried_in_either_method": [1], "starts": {"HSE06": 1, "r²SCAN": 11}, "largest_force_ev_per_angstrom": 0.02, "relaxed_positions_of_atoms_that_moved_over_0.15_angstrom": {"N8": [1.41, 6.34, 3.0], "N23": [3.09, 5.61, 7.43], "N24": [4.11, 3.55, 6.09], "N25": [1.26, 6.91, 6.09], "N45": [2.25, 6.77, 0.83], "Si92": [4.0, 4.25, 7.64], "Si98": [3.05, 5.77, 2.18], "Si105": [0.85, 7.34, 1.62], "Sb112": [2.66, 6.33, 9.38]}}, {"charge": "−1", "unpaired_electrons": 0, "carriers": "on or beside the defect", "lowest_of_the_charges_tried_at_fermi_levels": "above 1.59 eV", "formation_energy_in_r2scan_ev": 5.88, "correction_included_in_hse06_ev": 0.0, "bonds_of_the_added_Sb": "N at 2.08, N at 2.09, N at 2.17, N at 2.26 Å", "unpaired_electrons_tried_in_either_method": [0, 2], "starts": {"HSE06": 1, "r²SCAN": 19}, "largest_force_ev_per_angstrom": 0.015, "relaxed_positions_of_atoms_that_moved_over_0.15_angstrom": {"N2": [4.76, 6.56, 1.73], "N8": [1.39, 6.32, 3.0], "N23": [3.09, 5.63, 7.41], "N24": [4.12, 3.54, 6.09], "N25": [1.24, 6.91, 6.09], "N45": [2.58, 7.17, 1.06], "Si66": [4.34, 8.0, 0.73], "Si92": [4.0, 4.28, 7.62], "Si98": [3.13, 5.83, 2.25], "Si105": [0.98, 7.46, 1.66], "Sb112": [2.54, 6.25, 9.42]}}]}